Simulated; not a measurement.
{"formula": "KCaVO4", "space_group": "Cmcm", "property": "lattice thermal conductivity", "of": {"temperature_K": 300}, "method": {"name": "the phonons' Boltzmann equation by relaxation times, with three-phonon and isotope scattering, and wave-like tunnelling between branches, on forces from r²SCAN", "program": "The DFT code and phono3py 4.13, with our own scripts for the force constants", "known_error": "In our tests near 300 K, some in PBEsol, crystals that were too anharmonic for this method or had imaginary modes came out at 0.3 to 4 times the measured value."}, "notes": ["The crystal is taken as perfectly ordered, and any mixing of its elements on one kind of site, as in a solid solution, would usually lower the conductivity, and greatly if their masses differ widely.", "An element's sites are numbered in the order in which the structure lists them.", "Wavevectors q are in the reciprocal axes of the conventional cell. After ≡ comes the shortest equivalent one.", "The remaining notes are on the crystal's structure and ground state.", "In a chromate or an alkali metal's vanadate, the gap in r²SCAN can be too wide, as four were by 15 to 23% in our tests."], "caution": "Some of these results are doubtful; see the notes after them.", "structure": {"cell": {"a": 5.821, "b": 9.639, "c": 7.544}, "sites": [["K", "4c", 0, 0.3162, 0.25], ["Ca", "4a", 0, 0, 0], ["V", "4c", 0, 0.6605, 0.25], ["O", "8f", 0, 0.2328, 0.5731], ["O", "8g", 0.2442, 0.5554, 0.25]], "relaxed_in": "r²SCAN", "starting_structure": "a calculated one from the Open Quantum Materials Database"}, "values": {"conductivity_W_per_m_K": null}, "ground_state": {"method": "r²SCAN", "program": "dft", "energy_above_hull_meV_per_atom": 0, "magnetic_order": "none"}, "notes_on_the_results": {"notes": ["The conductivity isn't settled, since the fitted force constants give imaginary phonons, among them one of 10i cm⁻¹ at the zone-boundary point q = (1, 0, 0) ≡ (0, 1, 0) (in the Brillouin zone of Cmcm), with 42% of its kinetic energy on O (41% on O1), 40% on K and 14% on Ca, which may be the fit's error or a real instability.", "With the imaginary modes simply left out, phono3py gives 4.0 W/(m K) at 300 K, as a mean over directions, with principal values from 3.0 to 5.6. That is by relaxation times and tunnelling, and without four-phonon scattering. It may be far off, and counts as no value. In our test in DFT, five real crystals with modes of up to 110i cm⁻¹ came out at 0.3 to 1.9 times their measured conductivities.", "A separate calculation of its harmonic spectrum, by frozen waves, found no imaginary mode at its own wavevectors."]}, "run_times": {"this_property": ["Drawing of randomly displaced supercells: 2 s on 4 vCPUs (Intel Xeon).", "r²SCAN single point, 82 runs: from 6 s (56 atoms, 2×2×2 k-mesh) to 31 s (70 atoms, 9 k-points) on 16 vCPUs, summing to 18 min.", "r²SCAN single point, 22 runs: from 17 s (42 atoms, 6 k-points) to 56 s (70 atoms, 3 k-points) on 4 vCPUs (Intel Xeon), summing to 11 min.", "r²SCAN DFPT permittivity and Born charges with their ground state (14 atoms, 48 k-points, further k-points of its own for the field's response): 26 s on 16 vCPUs (Intel Xeon).", "phono3py, harmonic phonons, after a fit of force constants to given forces (14 atoms, 630 q-points): 53 s on 16 vCPUs (AMD EPYC).", "phono3py, phonon Boltzmann transport by relaxation times with three-phonon scattering, after a fit of force constants to given forces (14 atoms, 630 q-points): 3.3 min on 16 vCPUs (AMD EPYC).", "Together these used 6.9 vCPU-hours."]}}